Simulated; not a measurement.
{"formula": "PdF4", "space_group": "Fdd2", "property": "point defect", "of": {"defect": "F vacancy", "site": ["F", "16b", 0.1132, 0.0895, 0.7807]}, "method": {"name": "r²SCAN supercell at one k-point, searched from several starting structures in PBEsol, corrected for its size, and set against HSE06's band edges", "program": "VASP 6.6.1, with our DFT code for the band edges and the permittivity, our DFT code for the search for higher spins, and pydefect 0.10.1 for the correction", "known_error": "Seven anion vacancies' levels were 0.6 eV from measured ones on average; formation energies were 0.5 eV off for Schottky and Frenkel pairs, nearly all in halides, and a like calculation of neutral oxygen vacancies was 0.8 eV off."}, "notes": ["Charges from +1 to −1 were calculated, in a supercell of 80 atoms whose images lie 10.8 Å apart. There, at one mean-value k-point, away from Γ, VASP relaxed five defect structures with PBEsol, and then, with r²SCAN, the best at each charge that the defect held. A relaxation stops, often at its first step in the second functional, once it is predicted to gain under 4 meV more in the first or 8 meV in the second, and that gain is counted. One that runs out of steps may have up to 50 meV left. The size correction (after Kumagai and Oba) uses a static permittivity of 3.6 to 5.6 by axis. Of two sites it is on the one that is lowest at a charge of +1, by 1.41 eV in PBEsol. Its other charges were started only there, and on another site its levels may differ.", "This method has missed carriers that trap themselves on low-spin Co in its oxides, so it may miss one on Pd here, and a level near a band edge may in truth be deeper.", "The remaining notes are on the crystal's structure and ground state.", "In our tests on compounds of Rh, Ir, Pd, Pt or Au with oxygen or a halogen, the gap in r²SCAN was typically 30 to 50% narrower than HSE06's, which may itself be too wide."], "caution": "Some of these results are doubtful; see the notes after them.", "structure": {"cell": {"a": 9.16, "b": 9.426, "c": 5.794}, "sites": [["Pd", "8a", 0, 0, 0], ["F", "16b", 0.1132, 0.0895, 0.7807], ["F", "16b", 0.1144, 0.0915, 0.2589]], "relaxed_in": "r²SCAN", "starting_structure": "a measured one from the Crystallography Open Database"}, "values": {"host_band_gap_eV": 2.98, "stable_charges": null, "transition_levels": [{"charges": "0/-1", "above_valence_band_eV": 2.71, "below_conduction_band_eV": 0.27}], "formation_energy_with_fermi_level_at_valence_band_top_eV": {"0": 0.65, "-1": 3.36}, "formation_energy_with_fermi_level_in_mid_gap_eV": 0.65, "growth_for_these_energies": {"chemical_potentials_from_elements_at_0_K_eV": {"F": -0.88}, "in_equilibrium_with": ["solid PdF₃ from our own calculations"]}, "unpaired_electrons": {"0": 1, "-1": null}}, "ground_state": {"method": "r²SCAN", "program": "our DFT code", "energy_above_hull_meV_per_atom": 0, "magnetic_order": "none"}, "notes_on_the_results": {"notes": ["Aligned by the mean electrostatic potential, HSE06's valence-band top lies 1.24 eV below r²SCAN's, and its conduction-band bottom 0.51 eV above r²SCAN's, whose gap is 1.23 eV with the supercell's settings. Unless it is said below, a deep level stays put while those edges move, so its depth changes by that edge's shift.", "It isn't clear whether one of its orbitals shifts with a band edge from r²SCAN to HSE06, which leaves its donor level (between 2.30 and 2.98 eV below the conduction-band bottom) unsettled.", "At a charge of +1, its nearest Pd (at first 1.84 Å away) moves by under 0.05 Å on average. At a charge of 0, with one unpaired electron and 73% of the atoms' spin on one Pd, its nearest Pd (at first 1.84 Å away) moves about 0.05 Å inwards. At a charge of −1, its nearest Pd (at first 1.84 Å away) moves about 0.1 Å inwards.", "By these energies the crystal can't form from F₂ at 1000 K and 1 bar (−1.09 eV for F), so the growth that needs the least of that gas is taken, whether or not it is the best.", "Where a closed shell's last filled and first empty orbitals lay close in energy and were at least partly localised, our DFT code relaxed it in r²SCAN both without spin and as a triplet. For the charge of +1, where they lay 0.03 eV apart, the triplet puts a hole into the valence band, and so isn't counted as a state of the defect; its total energy is 0.27 eV lower than the closed shell's. With the true, wider gap the defect might hold such a triplet, so the spin at +1 is unsure in r²SCAN. For the charge of −1, where they lay 0.08 eV apart, the triplet puts an electron into the conduction band, and so isn't counted as a state of the defect; its total energy is 0.05 eV higher than the closed shell's. With the true, wider gap the defect might hold such a triplet, so the spin at −1 is unsure in r²SCAN. No state with opposed spins and no net moment was sought.", "For the charge of +1 the higher spin is passed over only for how its spread carriers are counted. With the true, wider gap the defect might hold them otherwise than in r²SCAN, and that spin might then be the lower. So the energy at a charge of +1 turns on that, and isn't settled. That leaves the list of stable charges and the level (+1/0) unsettled.", "At a charge of +1 the defect can capture an electron from the conduction-band bottom, which frees 2.30 eV. Its luminescence isn't settled, since its level (+1/0) turns on whether one of its orbitals moves with a band edge, which is in doubt, so these numbers are only for information. The atoms then move, by 0.7 amu^½ Å in mass-weighted distance, and give 0.09 eV to phonons, so the emission peaks at 2.21 eV. Of that relaxation, 0.05 eV is the correction for the cell's size, mostly for the ions' polarisation beyond it. The motion and its forces are only those within the cell. They relax too little within the cell for the phonons' energy to be told from noise, but by a classical estimate the band is 0.16 eV wide at half its height at 300 K. As it came, that energy is 46 meV, for a Huang–Rhys factor of 2.0, which is only for information. The two states' parabolas cross 13.6 eV up, which is the classical barrier to capture without light. Any error in HSE06's gap passes into these energies.", "This method gives each carrier all of its band edge's move from r²SCAN to HSE06, or none of it, though a carrier may really take a part. Carriers that several atoms near the defect share are given none, which may leave the calculated state too low at a charge of +1. So the energy at a charge of +1 turns on that, and isn't settled. That leaves the same results unsettled.", "The energy at a charge of +1 turns on whether one of its orbitals shifts with a band edge from r²SCAN to HSE06, so neither that nor its levels are settled. Whether a charge more positive than 0 is stable isn't known, since that turns on an energy that this method can't give.", "These numbers aren't settled, and are only for information. The charges that came out stable are +1, 0 and −1. With the Fermi level at the valence-band top, the formation energy came out at −0.02 eV at a charge of +1. Counted from the valence-band top, the runs put the level (+1/0) at 0.67 eV.", "The level (0/−1) lies inside r²SCAN's own conduction band, and would leave the gap if it moved with that edge to HSE06's. By this method, the last electron at a charge of −1 is bound hardly more deeply, if at all, than one that traps itself in the perfect crystal, which gains perhaps 0.21 eV with its self-interaction avoided. So it may belong or pass to the host, and that charge may not be stable. In such a compound of Pd, HSE06's gap may be too wide as well as too narrow, and the levels' depths err with it. The edges' error also passes into the formation energies of charged states, and of those with a shallow or localised carrier."]}, "run_times": {"this_property": ["Our DFT code, r²SCAN single point (10 atoms, 72 k-points): 7 s on 4 vCPUs (AMD EPYC).", "Our DFT code, HSE06 single point with band energies (10 atoms, 5×5×5 k-mesh, bands at 3 k-points): 62 s on 16 vCPUs (AMD EPYC).", "Our DFT code, r²SCAN single point with band energies (10 atoms, 189 k-points, bands at 4 k-points): 12 s on 4 vCPUs (AMD EPYC).", "Our DFT code, r²SCAN DFPT Γ-point phonons, permittivity and Born charges with their ground state (10 atoms, 6×6×6 k-mesh, further k-points of its own for the field's response): 29 s on 16 vCPUs (AMD EPYC).", "pydefect, finite-size charge corrections, 8 runs: 2 to 4 s each on 4 vCPUs (AMD EPYC), summing to 21 s.", "Our DFT code, r²SCAN relaxation of a supercell's atoms, to compare its spins, 4 runs (79 atoms, 1 k-point): from 2.3 min (3 steps) to 11 min (spin-polarised, 4 steps) on 4 vCPUs (Intel Xeon), summing to 22 min.", "Its runs, timed or not, include those on the perfect crystal, and any on an element, but not those behind its hull of competing phases."]}}